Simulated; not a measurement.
{"step": "Ir(cod)* + O* → Ir(cyclo[CH2CH2CHCHCH2CHCHCH])* + OH*", "abbreviations": {"cod": "1,5-cyclooctadiene, C8H12"}, "face": "Ir(100)", "about": "Part of a network of reactions for the thermal atomic layer deposition of Ir on itself. The slab was cut from the crystal at rev-vdW-DF2's lattice (a = 3.859 Å), and is 7.7 Å thick, with its lowest 60% of atoms held. In rev-vdW-DF2 its surface energy is 22% above that of the lowest face that was tried, (111). In rev-vdW-DF2's tests of this slab with Cl, CO and an adatom, a finer k-mesh than the energies' moved an energy of adsorption by up to 0.009 eV (0.5%), a wider cell (where the site was the same) by 0.02 eV (0.9%), and more held layers by 0.06 eV (3.3%), where the percentages are of those energies' mean size. This face is as it was cut. A real clean Ir(100) takes on a denser, nearly hexagonal top layer, which many adsorbates undo, and which wasn't calculated.", "method": "Plane-wave PAW DFT in our DFT code. rev-vdW-DF2 made the structures and vibrations, from starts that learned potentials proposed, and r²SCAN+rVV10, optB88-vdW and RPBE are single points on those structures. optB88-vdW is close kin to rev-vdW-DF2, so their agreement shows little, and RPBE has no dispersion, so it binds large fragments too weakly. A star marks what is adsorbed. Each fragment is alone in its cell on a clean face, where a film that grows is crowded and rough. Energies are electronic, with no zero-point energy unless they say so. The slab is Ir125, with its lowest 75 atoms held, in a cell of 1.86 nm² by 27.5 Å, with a dipole correction. Its k-mesh is 2×2 shifted for structures and 3×3 shifted for energies, which are extrapolated from a Gaussian smearing of 0.2 eV. Each energy had a search for lower electronic states. rev-vdW-DF2's also tested for a magnet, and the other methods have spin only where it found one. Wavenumbers are with the slab held still, so by the reduced mass the stretch of a bond to one of its atoms is too low, by up to about half where that atom is much the lighter. Reactants and products are each at their lowest found, and apart, from runs that aren't among those timed here. Atoms count as bonded within 1.22 times the sum of their covalent radii plus 0.1 Å, and hollows of different stacking aren't told apart.", "search": "The learned potential PET-MAD began 18 scans and 40 guesses with the bonds half made, and refined the lowest, which it also tried at 24 other places. Another learned potential climbed from 32 copies of the lowest tops. DFT tried 4 of the lowest paths, and a lower one may exist. Moves between sites and conformers are taken to be faster than the step. One calculator jumped between all these structures, which is the likely cause of any warning on its trajectory's energy.", "known_errors": ["Against 15 barriers of small molecules on Ru, Rh, Ir and NiAl, derived from measurements (three are those of functionals that match molecular beams, one of them RPBE), the mean absolute error was 0.41 eV (46% of the mean size) in rev-vdW-DF2, 0.50 (55%) in r²SCAN+rVV10, 0.35 (39%) in optB88-vdW and 0.16 (18%) in RPBE. On average rev-vdW-DF2 put the 7 from the gas 0.56 eV (77%) too low, the 5 splittings on the surface 0.29 eV (31%) too low and the 3 recombinations 0.28 eV (22%) too high. In rev-vdW-DF2, 29 differences between them of over 0.2 eV (0.87 on average) were 58% off, and 86% had the right sign. So rev-vdW-DF2 missed our pass mark (0.2 eV and 25%, with differences under 50% off and 85% right in sign). RPBE met it. Trends between faces are barely tested. No measured case had a halogen, a precursor or a large ligand, or was on Mo or a silicide.", "In all 26 whole reactions that were checked against tabulated enthalpies (of metal halides, carbonyls and RuO₄), all four methods put the way from the gaseous precursor to the film too far uphill, by a mean 1.6 to 1.9 eV a molecule (47% to 57% of the mean size). Their spread doesn't show this error, and how it's shared among the steps is unknown.", "A random 162 steps were searched again on PET-MAD alone, about three times as hard and from another seed. In rev-vdW-DF2 its top was over 0.1 eV lower (about 14% of a typical barrier) in 24, and that much higher in 11. Only 10 of the lower ones were converged saddles that lead to the products, and those were at most 0.5 eV lower.", "As a test of the program alone, VASP made r²SCAN+rVV10 single points on the same structures for 1099 steps of smaller fragments without spin. Its barriers differed from our DFT code's by a mean 0.004 eV (0.6% of their mean size), and by at most 0.03."], "outcome": "The top is a saddle that was converged on DFT's forces, with a negative curvature along its mode. DFT relaxations from its two sides gave the structures before and after it. Those could stop at 0.05 eV/Å, so either may be a shelf and no true minimum.", "top_above_the_reactants_eV": {"rev-vdW-DF2": 1.08, "r²SCAN+rVV10": 1.11, "optB88-vdW": 1.12, "RPBE": 1.29, "range": "0.21 eV, 18% of their mean size (0.04 eV without RPBE)"}, "reaction_energy_eV": {"rev-vdW-DF2": -0.1, "r²SCAN+rVV10": -0.21, "optB88-vdW": -0.04, "RPBE": 0.01, "range": "0.22 eV, of values near zero (0.17 eV without RPBE)", "signs": "too near zero to tell"}, "rates": {"about": "By transition-state theory, at kT/h over the highest in free energy of the top and the two sides, with no tunnelling, diffusion or count of equivalent paths. Where two fragments meet, a constant is per site, and is to be multiplied by both coverages. The adsorbate's atoms vibrate harmonically on a rigid slab, with imaginary modes and those under 50 cm⁻¹ raised to that, which understates the entropy of what is loosely bound.", "°C": [200, 300, 400], "forward": {"rev-vdW-DF2_zero_point_change_to_the_top_eV": -0.18, "rev-vdW-DF2_prefactor_over_the_top_at_300_°C_per_s": "5.0e+12", "log10_rate_constant_per_s": {"rev-vdW-DF2": [3.1, 4.8, 6.0], "r²SCAN+rVV10": [2.7, 4.5, 5.8], "optB88-vdW": [2.6, 4.4, 5.7], "RPBE": [0.7, 2.9, 4.4], "range": [2.4, 1.9, 1.6], "range_without_RPBE": [0.5, 0.4, 0.3]}}, "backward": {"rev-vdW-DF2_zero_point_change_to_the_top_eV": -0.18, "rev-vdW-DF2_prefactor_over_the_top_at_300_°C_per_s": "5.4e+12", "log10_rate_constant_per_s": {"rev-vdW-DF2": [2.1, 4.0, 5.3], "r²SCAN+rVV10": [0.6, 2.8, 4.3], "optB88-vdW": [2.3, 4.1, 5.4], "RPBE": [1.0, 3.1, 4.5], "range": [1.7, 1.3, 1.1], "range_without_RPBE": [1.7, 1.3, 1.1]}}}, "in_rev-vdW-DF2": {"apart": {"Ir(cod)*": "Ir to 4 Ir", "O*": "O to 2 Ir", "Ir(cyclo[CH2CH2CHCHCH2CHCHCH])*": "Ir to 4 Ir", "OH*": "O to 2 Ir"}, "along_the_path": {"before": {"eV_against_the_top_on_the_structures_mesh": -1.14, "parting_C6–H7_Å": 1.1, "forming_H7–O22_Å": 3.04, "bonded": "Ir to 4 Ir; O to 2 Ir"}, "top": {"eV_against_the_top_on_the_structures_mesh": 0.0, "parting_C6–H7_Å": 1.42, "forming_H7–O22_Å": 1.2, "bonded": "Ir to 4 Ir; O to 2 Ir"}, "after": {"eV_against_the_top_on_the_structures_mesh": -1.07, "parting_C6–H7_Å": 2.58, "forming_H7–O22_Å": 0.98, "bonded": "Ir to 4 Ir; O to 2 Ir"}}, "at_the_top": {"bonds_to_the_slab_Å": {"Ir1–Ir(s)": [2.56, 2.61, 2.64, 2.67], "O22–Ir(s)": [2.02, 2.03]}, "own_bonds_Å": {"Ir1–C2": 2.15, "Ir1–C4": 2.47, "C2–C4": 1.44, "C4–C6": 1.42, "C6–C9": 1.52, "Ir1–C12": 2.25, "C9–C12": 1.52, "Ir1–C14": 2.22, "C12–C14": 1.41, "C14–C16": 1.5, "C2–C19": 1.53, "C16–C19": 1.53, "H7–O22": 1.2}, "bader_charge_e": -0.27, "bader_charges_e": {"Ir1": 0.18, "C2": -0.1, "C4": -0.07, "C6": -0.13, "C9": 0.05, "C12": -0.09, "C14": -0.08, "C16": 0.05, "C19": 0.06, "O22": -0.88}, "work_function_eV": {"clean": 5.81, "with_it": 4.84}, "d_band_centre_of_the_bonded_atoms_when_clean_eV": -2.03, "largest_move_of_a_slab_atom_Å": 0.13, "wavenumbers_cm-1": "1432i 50 60 73 77 96 121 169 174 209 241 265 284 345 356 380 393 442 507 540 571 667 703 759 777 814 835 837 876 895 944 962 974 989 1007 1036 1080 1141 1147 1167 1184 1187 1223 1243 1278 1288 1320 1332 1354 1366 1414 1421 1449 1453 1464 2906 2911 2953 2959 2965 2969 2980 2994 3002 3009 3021", "structure_Å": "Ir1 0.00 0.00 1.79; C2 -0.16 -1.40 3.42; H3 0.32 -2.32 3.07; C4 -1.57 -1.36 3.14; H5 -2.00 -2.24 2.65; C6 -2.49 -0.35 3.54; H7 -3.24 -0.13 2.35; H8 -3.43 -0.71 3.98; C9 -1.97 0.99 4.04; H10 -1.71 0.94 5.12; H11 -2.79 1.72 3.97; C12 -0.79 1.53 3.24; H13 -1.03 2.42 2.65; C14 0.58 1.31 3.49; H15 1.26 2.06 3.07; C16 1.16 0.44 4.57; H17 1.21 1.01 5.52; H18 2.21 0.22 4.29; C19 0.38 -0.87 4.75; H20 -0.44 -0.73 5.46; H21 1.04 -1.63 5.18; O22 -4.07 -0.07 1.50; Ir(s) -1.37 -1.47 0.02; Ir(s) -1.40 1.31 0.02; Ir(s) 1.35 -1.44 0.04; Ir(s) 1.36 1.30 0.06; Ir(s) -4.12 -1.52 0.09; Ir(s) -4.12 1.38 0.09"}}, "notes": ["Whatever has over nine atoms other than H is in a wider cell than the rest. Each energy is taken against its own cell's clean slab."], "run_times": ["a search for a fragment's poses with the learned potential PET-MAD (146 atoms): 1,326 s on 16 vCPUs (Intel Xeon).", "a search for a step's saddles with the learned potential PET-MAD (147 atoms): 2,985 s on 16 vCPUs (AMD EPYC).", "rev-vdW-DF2 search for a saddle and its ends in our DFT code, with the learned potential PET-MAD choosing the steps, 2 runs (147 atoms): 2,683 to 5,634 s each on 16 vCPUs (AMD EPYC, Intel Xeon).", "rev-vdW-DF2 relaxation of a slab in our DFT code (125 atoms): 186 s on 16 vCPUs (Intel Xeon).", "a run of our DFT code that needed more memory, 2 runs (125 to 147 atoms): 365 to 733 s each on 16 vCPUs (Intel Xeon).", "rev-vdW-DF2 single point on a slab in our DFT code, with a search for lower electronic states, 2 runs (125 to 147 atoms): 775 to 1,316 s each on 32 vCPUs (Intel Xeon).", "r²SCAN+rVV10 single point on a slab in our DFT code, with a search for lower electronic states, 2 runs (125 to 147 atoms): 524 to 1,564 s each on 16 vCPUs (AMD EPYC, Intel Xeon).", "optB88-vdW single point on a slab in our DFT code, with a search for lower electronic states, 2 runs (125 to 147 atoms): 178 to 357 s each on 16 vCPUs (AMD EPYC, Intel Xeon).", "RPBE single point on a slab in our DFT code, with a search for lower electronic states, 2 runs (125 to 147 atoms): 145 to 165 s each on 16 vCPUs (AMD EPYC).", "rev-vdW-DF2 single point on a slab in our DFT code, with a search for lower electronic states (125 atoms): 92 s on 16 vCPUs (AMD EPYC).", "searches for saddles and their ends with a learned potential, and not DFT (147 atoms): 19 s on one shared H100.", "rev-vdW-DF2 force constants of an adsorbate by finite differences in our DFT code, 4 runs (147 atoms): 1,502 to 3,157 s each on 16 vCPUs (AMD EPYC, Intel Xeon)."]}